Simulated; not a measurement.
{"formula": "Lu2Si2O7", "space_group": "P4_32_12", "property": "lattice thermal conductivity", "of": {"temperature_K": 300}, "method": {"name": "the phonons' Boltzmann equation with three-phonon, four-phonon and isotope scattering, and wave-like tunnelling between branches, on forces from r²SCAN", "program": "The DFT code, phono3py 4.13 and FourPhonon 1.3, with our own scripts for the force constants", "known_error": "Our test against measurement left out runs that failed such a check."}, "notes": ["Wavevectors q are in the reciprocal axes of the conventional cell.", "The remaining notes are on the crystal's structure and ground state.", "A real form can lie above another if it is made at high pressure or temperature. DFT can also misrank two forms, as r²SCAN puts rutile above anatase, and hcp Co above bcc.", "The gap in r²SCAN is typically 20 to 30% too narrow, by our tests."], "caution": "Some of these results are doubtful; see the notes after them.", "structure": {"cell": {"a": 6.556, "c": 11.953}, "sites": [["Lu", "8b", 0.1247, 0.3523, 0.3841], ["Si", "8b", 0.0987, 0.1528, 0.8721], ["O", "4a", 0.185, 0.185, 0], ["O", "8b", 0.0286, 0.0684, 0.6248], ["O", "8b", 0.0535, 0.6649, 0.3238], ["O", "8b", 0.1385, 0.3058, 0.2017]], "relaxed_in": "r²SCAN", "starting_structure": "a measured one from the Crystallography Open Database"}, "values": {"conductivity_W_per_m_K": null}, "ground_state": {"method": "r²SCAN", "program": "dft", "energy_above_hull_meV_per_atom": 9, "magnetic_order": "none"}, "notes_on_the_results": {"notes": ["The conductivity isn't settled, since the mesh of phonons is too coarse for it.", "The solution itself came to 6.62 W/(m K), as a mean over directions. That and the figures below may be far off, and count as no values. The force constants were fitted to the forces in 36 randomly displaced supercells, with Born charges found by perturbation theory with r²SCAN.", "By direction, the solution came to 6.68 W/(m K) in the plane of a and b, and 6.48 along c. These values by direction aren't settled, since the mesh of phonons is too coarse for them.", "The heat capacity is 2.43 MJ/(m³ K). In displacements as large as classical thermal motion's, the cubic forces are 13% of the harmonic ones. The strongest bonds set that figure, which says little of a loosely held atom. Over all the modes, most of which carry little heat, the phonons' widths are on average 1.3% of their frequencies. Four-phonon collisions make 4% of the scattering of those that carry the heat.", "Half of the heat is carried by phonons below 63 cm⁻¹, and nine tenths below 123, in a spectrum that reaches 1080 and whose widest gap runs from 719 to 819. Half is carried by free paths of over 61 nm, in modes that hold 0.56% of the heat capacity. Half is carried by phonons that are faster than 2.8 km/s, and half by those that live longer than 19 ps. These medians follow whichever modes still carry the heat, so more scattering can raise them.", "By frequency, 24% of the heat is carried below 40 cm⁻¹, and from there, in steps of 20 cm⁻¹, the shares are 23, 35, 5, 3, 3 and 3%, with 4% above 160. By branch, counted from the lowest at each wavevector, the first 6 carry 28, 28, 14, 4, 11 and 1%, and the other 126 together 14%.", "These are the 8 modes with the largest shares of the heat on this mesh of 75 wavevectors, each with its number of equivalent wavevectors, its frequency, speed and lifetime, and their joint share: branch 2 at q = (1/5, 0, 0), ×4, 34 cm⁻¹, 3.1 km/s, 83 ps, 10.7%; branch 3 at q = (1/5, 0, 0), ×4, 66 cm⁻¹, 5.5 km/s, 22 ps, 8.7%; branch 1 at q = (1/5, 0, 1/3), ×8, 42 cm⁻¹, 2.7 km/s, 43 ps, 7.2%; branch 1 at q = (1/5, 0, 0), ×4, 30 cm⁻¹, 2.8 km/s, 59 ps, 6.2%; branch 5 at q = (1/5, 0, 1/3), ×8, 80 cm⁻¹, 4.4 km/s, 13 ps, 5.4%; branch 5 at q = (0, 0, 1/3), ×2, 64 cm⁻¹, 6.2 km/s, 19 ps, 4.6%; branch 2 at q = (1/5, 0, 1/3), ×8, 56 cm⁻¹, 3.1 km/s, 20 ps, 4.1%; branch 2 at q = (1/5, 1/5, 1/3), ×8, 64 cm⁻¹, 3.5 km/s, 16 ps, 4.0%. The modes nearest Γ also stand for the longer waves that the mesh misses, so their shares, and those of the lowest frequencies, depend on the mesh.", "It would be 4% higher without four-phonon scattering, 1% higher with one isotope of each element, and the same by relaxation times. Tunnelling between modes gives 5% of it, or 0.35 W/(m K), which is left out of the shares of the heat above. Our own correction for the longest sound waves, which phono3py's mesh samples poorly, gives 24% of the conductivity. In grains of 100 nm, whose walls scatter every phonon, it is 3.70 W/(m K), or 56% as much. Of the heat in those grains, tunnelling aside, half is carried below 70 cm⁻¹ and nine tenths below 146, and the lowest three branches carry 57%. Tunnelling isn't calculated again for the mean values without four-phonon scattering, with one isotope of each element and in grains, but is held at 0.35 W/(m K).", "By the fitted force constants, the lowest optical mode at Γ is 63 cm⁻¹, moving the atoms mostly perpendicular to c, with 78% of its kinetic energy on Lu and 16% on O; and the lowest mode of the waves that double the cell, at Z, is 39 cm⁻¹, moving the atoms mostly perpendicular to c, with 72% of its kinetic energy on Lu and 19% on O. Under 40 cm⁻¹ the fit can be off by tens of cm⁻¹, and can hide a weak instability.", "A separate calculation of its harmonic spectrum, by frozen waves, found no imaginary mode at its own wavevectors.", "The remaining notes are on the crystal's structure and ground state.", "The crystal lies 9 meV per atom above another structure of this formula, a measured one (COD 8100597) in space group C2/m."]}, "run_times": {"this_property": ["Drawing of randomly displaced supercells: 3 s on 4 vCPUs (AMD EPYC).", "r²SCAN single point, 40 runs: from 13 s (132 atoms, 2 k-points) to 1.7 min (220 atoms, 6 k-points) on 16 vCPUs (AMD EPYC), summing to 21 min.", "r²SCAN DFPT permittivity and Born charges with their ground state (44 atoms, 16 k-points, further k-points of its own for the field's response): 25 s on 16 vCPUs (AMD EPYC).", "phono3py and FourPhonon, phonon Boltzmann transport with three-phonon scattering and randomly sampled four-phonon processes, after a fit of force constants to given forces (44 atoms, 75 three-phonon q-points): 4.0 min on 16 vCPUs (Intel Xeon).", "Together these used 6.9 vCPU-hours."]}}